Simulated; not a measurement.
{"step": "CH3C(CH2)CH2* → CH3C(CH)CH2* + H*", "face": "NiAl(110)", "about": "Part of a network of reactions for the thermal atomic layer deposition of NiAl on itself. The slab was cut from the crystal at rev-vdW-DF2's lattice (a = 2.881 Å), and is 6.2 Å thick, with its lowest 50% of atoms held and Al and Ni outermost. In rev-vdW-DF2 it had the lowest surface energy of 8 endings of 5 low-index faces that aren't polar, each in its smallest cell, at chemical potentials midway between those of the film's equilibria with its two neighbouring solids. In rev-vdW-DF2's tests of this slab with Cl, CO and an adatom, a finer k-mesh than the energies' moved an energy of adsorption by up to 0.02 eV (1.2%), a wider cell (where the site was the same) by 0.01 eV (1.1%), and more held layers by 0.04 eV (2.9%), where the percentages are of those energies' mean size.", "method": "Plane-wave PAW DFT in our DFT code. rev-vdW-DF2 made the structures and vibrations, from starts that learned potentials proposed, and r²SCAN+rVV10, optB88-vdW and RPBE are single points on those structures. optB88-vdW is close kin to rev-vdW-DF2, so their agreement shows little, and RPBE has no dispersion, so it binds large fragments too weakly. A star marks what is adsorbed. Each fragment is alone in its cell on a clean face, where a film that grows is crowded and rough. Energies are electronic, with no zero-point energy unless they say so. The slab is Al32Ni32, with its lowest 32 atoms held, in a cell of 0.94 nm² by 25 Å, with a dipole correction. Its k-mesh is 2×2 shifted for structures and 3×3 for energies, which are extrapolated from a Gaussian smearing of 0.2 eV. Each energy had a search for lower electronic states. rev-vdW-DF2's also tested for a magnet, and the other methods have spin only where it found one. Wavenumbers are with the slab held still, so by the reduced mass the stretch of a bond to one of its atoms is too low, by up to about half where that atom is much the lighter. Reactants and products are each at their lowest found, and apart, from runs that aren't among those timed here. Atoms count as bonded within 1.22 times the sum of their covalent radii plus 0.1 Å, and hollows of different stacking aren't told apart.", "search": "The learned potential PET-MAD began 18 scans and 40 guesses with the bonds half made, and refined the lowest, which it also tried at 24 other places. Another learned potential climbed from 32 copies of the lowest tops. DFT tried 3 of the lowest paths, and a lower one may exist. Moves between sites and conformers are taken to be faster than the step. One calculator jumped between all these structures, which is the likely cause of any warning on its trajectory's energy.", "known_errors": ["Against 15 barriers of small molecules on Ru, Rh, Ir and NiAl, derived from measurements (three are those of functionals that match molecular beams, one of them RPBE), the mean absolute error was 0.41 eV (46% of the mean size) in rev-vdW-DF2, 0.50 (55%) in r²SCAN+rVV10, 0.35 (39%) in optB88-vdW and 0.16 (18%) in RPBE. On average rev-vdW-DF2 put the 7 from the gas 0.56 eV (77%) too low, the 5 splittings on the surface 0.29 eV (31%) too low and the 3 recombinations 0.28 eV (22%) too high. In rev-vdW-DF2, 29 differences between them of over 0.2 eV (0.87 on average) were 58% off, and 86% had the right sign. So rev-vdW-DF2 missed our pass mark (0.2 eV and 25%, with differences under 50% off and 85% right in sign). RPBE met it. Trends between faces are barely tested. No measured case had a halogen, a precursor or a large ligand, or was on Mo or a silicide.", "A random 162 steps were searched again on PET-MAD alone, about three times as hard and from another seed. In rev-vdW-DF2 its top was over 0.1 eV lower (about 14% of a typical barrier) in 24, and that much higher in 11. Only 10 of the lower ones were converged saddles that lead to the products, and those were at most 0.5 eV lower.", "As a test of the program alone, VASP made r²SCAN+rVV10 single points on the same structures for 1099 steps of smaller fragments without spin. Its barriers differed from our DFT code's by a mean 0.004 eV (0.6% of their mean size), and by at most 0.03."], "outcome": "The top is a saddle that was converged on DFT's forces, with a negative curvature along its mode. DFT relaxations from its two sides gave the structures before and after it. Those could stop at 0.05 eV/Å, so either may be a shelf and no true minimum.", "top_above_the_reactants_eV": {"rev-vdW-DF2": 0.79, "r²SCAN+rVV10": 0.61, "optB88-vdW": 0.97, "RPBE": 1.1, "range": "0.49 eV, 56% of their mean size (0.36 eV without RPBE)"}, "reaction_energy_eV": {"rev-vdW-DF2": 0.09, "r²SCAN+rVV10": -0.18, "optB88-vdW": 0.26, "RPBE": 0.44, "range": "0.62 eV, 256% of their mean size (0.44 eV without RPBE)", "signs": "differ"}, "rates": {"about": "By transition-state theory, at kT/h over the highest in free energy of the top and the two sides, with no tunnelling, diffusion or count of equivalent paths. Where two fragments meet, a constant is per site, and is to be multiplied by both coverages. The adsorbate's atoms vibrate harmonically on a rigid slab, with imaginary modes and those under 50 cm⁻¹ raised to that, which understates the entropy of what is loosely bound.", "°C": [200, 300, 400], "forward": {"rev-vdW-DF2_zero_point_change_to_the_top_eV": -0.17, "rev-vdW-DF2_prefactor_over_the_top_at_300_°C_per_s": "1.0e+12", "log10_rate_constant_per_s": {"rev-vdW-DF2": [5.4, 6.6, 7.4], "r²SCAN+rVV10": [7.3, 8.1, 8.8], "optB88-vdW": [3.5, 5.0, 6.1], "RPBE": [2.1, 3.8, 5.1], "range": [5.2, 4.3, 3.7], "range_without_RPBE": [3.8, 3.1, 2.7]}}, "backward": {"rev-vdW-DF2_zero_point_change_to_the_top_eV": 0.0, "rev-vdW-DF2_prefactor_over_the_top_at_300_°C_per_s": "9.4e+12", "log10_rate_constant_per_s": {"rev-vdW-DF2": [5.6, 6.9, 7.8], "r²SCAN+rVV10": [4.5, 6.0, 7.1], "optB88-vdW": [5.4, 6.8, 7.7], "RPBE": [5.9, 7.2, 8.1], "range": [1.4, 1.2, 1.0], "range_without_RPBE": [1.1, 0.9, 0.7]}}}, "in_rev-vdW-DF2": {"apart": {"CH3C(CH2)CH2*": "C to 1 Al (×2)", "CH3C(CH)CH2*": "C to 1 Al and 1 Ni (×2); C to 1 Ni", "H*": "H to 1 Al and 2 Ni"}, "along_the_path": {"before": {"eV_against_the_top_on_the_structures_mesh": -0.74, "parting_C5–H7_Å": 1.1, "bonded": "C to 1 Al; C to 1 Ni (×2)"}, "top": {"eV_against_the_top_on_the_structures_mesh": 0.0, "parting_C5–H7_Å": 1.78, "bonded": "C to 1 Al; C to 1 Ni; C to 1 Al and 2 Ni; H to 1 Ni"}, "after": {"eV_against_the_top_on_the_structures_mesh": -0.46, "parting_C5–H7_Å": 3.02, "bonded": "C to 1 Al; C to 1 Ni; C to 1 Al and 2 Ni; H to 1 Al and 2 Ni"}}, "at_the_top": {"bonds_to_the_slab_Å": {"C1–Al(s)": [2.03], "C4–Ni(s)": [2.16], "C5–Ni(s)": [2.01, 2.08], "C5–Al(s)": [2.16], "H7–Ni(s)": [1.49]}, "own_bonds_Å": {"C1–C4": 1.49, "C4–C5": 1.43, "C4–C8": 1.51}, "bader_charge_e": -1.23, "bader_charges_e": {"C1": -0.56, "C4": -0.06, "C5": -0.61, "C8": 0.03}, "work_function_eV": {"clean": 4.89, "with_it": 4.26}, "d_band_centre_of_the_bonded_atoms_when_clean_eV": -1.53, "largest_move_of_a_slab_atom_Å": 0.23, "wavenumbers_cm-1": "694i 116 129 177 224 259 303 341 385 492 519 553 598 812 851 939 970 1002 1043 1102 1233 1309 1347 1387 1419 1430 1898 2773 2898 2907 2978 2989 3010", "structure_Å": "C1 0.00 0.00 2.03; H2 -0.09 1.01 2.46; H3 -0.66 -0.69 2.59; C4 1.40 -0.49 2.00; C5 1.66 -1.73 1.34; H6 2.39 -2.34 1.92; H7 0.13 -2.63 1.45; C8 2.34 -0.02 3.09; H9 2.39 1.08 3.11; H10 3.36 -0.41 2.97; H11 1.95 -0.34 4.08; Al(s) -0.55 -0.09 0.08; Ni(s) 2.19 -0.22 0.01; Al(s) 3.02 -2.58 -0.10; Ni(s) 0.44 -2.61 0.00"}}, "run_times": ["a search for a fragment's poses with the learned potential PET-MAD (75 atoms): 465 s on 16 vCPUs (AMD EPYC).", "a search for a step's saddles with the learned potential PET-MAD (75 atoms): 1,270 s on 16 vCPUs (AMD EPYC).", "rev-vdW-DF2 search for a saddle and its ends in our DFT code, with the learned potential PET-MAD choosing the steps (75 atoms): 661 s on 16 vCPUs (AMD EPYC).", "rev-vdW-DF2 relaxation of a slab in our DFT code (64 atoms): 23 s on 16 vCPUs (AMD EPYC).", "rev-vdW-DF2 single point on a slab in our DFT code, with a search for lower electronic states, 3 runs (64 to 75 atoms): 12 to 239 s each on 16 vCPUs (AMD EPYC).", "r²SCAN+rVV10 single point on a slab in our DFT code, with a search for lower electronic states, 2 runs (64 to 75 atoms): 68 to 172 s each on 16 vCPUs (AMD EPYC).", "optB88-vdW single point on a slab in our DFT code, with a search for lower electronic states, 2 runs (64 to 75 atoms): 25 to 59 s each on 16 vCPUs (AMD EPYC).", "RPBE single point on a slab in our DFT code, with a search for lower electronic states, 2 runs (64 to 75 atoms): 17 to 30 s each on 16 vCPUs (AMD EPYC).", "searches for saddles and their ends with a learned potential, and not DFT (75 atoms): 29 s on one shared H100.", "rev-vdW-DF2 force constants of an adsorbate by finite differences in our DFT code, 2 runs (75 atoms): 380 to 892 s each on 16 vCPUs (AMD EPYC, Intel Xeon)."]}